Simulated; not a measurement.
{"material": "amorphous Sb₃₅Ge₂₈Te₃₇", "family": "selector and phase-change alloys", "design": {"base": "Ge", "second": "Te", "second_percent": 37, "third": "Sb", "third_percent": 35, "fourth": null, "fourth_percent": 0}, "nominal_atomic_percent": {"Ge": 28.0, "Sb": 35.0, "Te": 37.0}, "method": "A learned potential (a NEP) cooled 6 melts of about 100 atoms (starting temperature 1200 K) at 0.7 to 2.1 K/ps, under 0.3 GPa, and another, PET-MAD, annealed them. r²SCAN+rVV10 then relaxed each glass's atoms and volume at 0 K. The melts were cooled under a load, which was chosen to bring six trial glasses near their measured densities. So fast a quench leaves more disorder than a real glass has, and the composition may really crystallise or unmix. The cells were relaxed in r²SCAN+rVV10 at one k-point, without spin, first by VASP and then more tightly by our DFT code, which moved a cell's atoms by up to 0.82 Å. The density, the neighbours, the spectrum and HSE06's levels are our DFT code's, of the cells as it left them. The moduli, the formation energy and any dielectric constant are VASP's, of the cells as VASP had left them. A cell counts as relaxed if no force is over 0.15 eV/Å. A learned potential proposes how the ions follow a strain or a field, and directions in which it slides are pinned. That can leave one cell's modulus a fifth too high. The moduli are Voigt's averages, an upper bound. Neighbours are counted within 0.4 Å of the sum of their covalent radii but not across four-membered rings, and their means are over the atoms. The mean bond length averages each kind of bond's median. The formation energy is from the elements' crystals and molecules, whose runs had their own cutoff and k-meshes, with no correction. The electrons' responses are plain r²SCAN's. The spectrum is our DFT code's, of independent electrons on a 2×2×2 mesh, with the empty bands raised by HSE06's shift. Tauc's line is fitted where α is 100,000 to 400,000 per cm. The index is at 1550 nm, from that spectrum alone. The index leaves out the defects' absorption, below the Tauc gap or under 0.25 eV in r²SCAN. A nearly gapless cell's index can be a fifth from the others'. The gap between a cell's HSE06 levels is left out where its gap at Γ in r²SCAN+rVV10 is under 0.25 eV, as such a cell may have a lower state with spin.", "check_against_measurements": {"summary": "Against measurements on chalcogenide films and glasses, this method's mean error, and its root-mean-square error in a change, were: density 3% low and 4% (32 cases, and 1 with no value); Young's modulus 14% low and 20% (32 cases); index 7% high and 11% (18 cases); dielectric constant κ 4% high and 24% (8 cases, and 2 with no value); Tauc gap 22% low and 29% (27 cases). Over amorphous materials of all sorts, they were 1% high and 2% for 50 bond lengths, and 1% high and 13% for 53 coordination numbers. Between like materials the Tauc gap did no better than predicting no change. There were too few cases to judge dielectric constant κ. No formation energy or thermal conductivity was compared. The check didn't have our DFT code's relaxation, spectra and levels, so the errors with those are untested.", "properties": {"density": {"bar": "met", "least_change_taken_as_resolved": "10%"}, "Young's modulus": {"bar": "missed, with an error in a change of 20%, against a bar of 13% and 44% for predicting no change", "least_change_taken_as_resolved": "22%"}, "refractive index": {"bar": "missed, with an error in a change of 11%, against a bar of 3.5% and 22% for predicting no change", "least_change_taken_as_resolved": "13%"}, "mean bond length": {"bar": "missed, with an error in a change of 2.7% among films, against a bar of 2% and 22% for predicting no change", "least_change_taken_as_resolved": "4%"}, "mean coordination number": {"bar": "missed, with an error in a change of 13% (15% among films), against a bar of 10% and 69% for predicting no change", "least_change_taken_as_resolved": "17%"}}, "failed": {"Tauc gap, between like materials": "an error in a change of 29%, against a bar of 9% and 24% for predicting no change"}}, "density_g_per_cm3": {"mean": 5.841, "standard_error": 0.05, "cells": 6}, "youngs_modulus_gpa": null, "refractive_index": {"mean": 5.495, "standard_error": 0.139, "cells": 6}, "tauc_gap_ev": {"mean": 0.321, "standard_error": 0.058, "cells": 6}, "mean_coordination": {"mean": 3.027, "standard_error": 0.019, "cells": 6}, "mean_bond_length_angstrom": {"mean": 2.77, "standard_error": 0.01, "cells": 6}, "formation_energy_ev_per_atom": {"mean": 0.077, "standard_error": 0.004, "cells": 6}, "reuss_lower_bound_on_youngs_modulus_gpa": null, "neighbours": {"Ge": {"Ge": {"number": 1.012, "median_distance_angstrom": 2.503}, "Sb": {"number": 0.976, "median_distance_angstrom": 2.711}, "Te": {"number": 1.679, "median_distance_angstrom": 2.7}}, "Sb": {"Ge": {"number": 0.781, "median_distance_angstrom": 2.711}, "Sb": {"number": 1.362, "median_distance_angstrom": 2.915}, "Te": {"number": 1.105, "median_distance_angstrom": 2.905}}, "Te": {"Ge": {"number": 1.27, "median_distance_angstrom": 2.7}, "Sb": {"number": 1.045, "median_distance_angstrom": 2.905}}}, "spectrum": {"note": "Near and below the gap it includes the defect states that so fast a quench leaves. There one cell's transition can dominate, and so coarse a mesh can exaggerate it. Points that those lowest transitions dominate are left out.", "photon_energy_ev": [0.8, 1.3, 1.8, 2.3, 2.8, 3.3], "epsilon_2": [14.137, 19.247, 22.331, 22.562, 21.557, 18.631]}, "each_cells_hse06_gap_between_levels_at_gamma_ev": null, "hse06_shift_of_the_spectrum_ev": 0.217, "each_cells_refractive_index": [5.429, 5.869, 5.915, 5.088, 5.493, 5.194], "notes_on_the_results": {"why_null": "Values of each_cells_hse06_gap_between_levels_at_gamma_ev, youngs_modulus_gpa and reuss_lower_bound_on_youngs_modulus_gpa that aren't known to be sound are left out.", "remarks": ["1 of the 6 melts showed Bragg peaks at first, and ended amorphous only when cooled again, faster.", "Cell 1 gave no response to a field. As VASP had left it, its gap in r²SCAN is under 0.25 eV, which is too narrow for a finite field.", "Cell 2 gave no response to a field. As VASP had left it, its gap in r²SCAN is under 0.25 eV, which is too narrow for a finite field.", "Cell 3 gave no response to a field. As VASP had left it, its gap in r²SCAN is under 0.25 eV, which is too narrow for a finite field.", "Cell 4 gave no response to a field. As VASP had left it, its gap in r²SCAN is under 0.25 eV on the spectrum's finer mesh, which is too narrow for a finite field, and its response is left out.", "HSE06's highest filled and lowest empty levels at Γ may be a defect's.", "HSE06's shift is how much further apart it puts the six levels on each side of the gap, on average, than r²SCAN does.", "Tauc's line is fitted to the cells' mean r²SCAN spectrum of independent electrons, raised by HSE06's shift, where α is 100,000 to 400,000 cm⁻¹.", "The cells that have a spectrum have a mean density of 5.841 g/cm³.", "These cells' mean spectrum absorbs at the index's wavelength (α is about 100,000 cm⁻¹), so that figure is the real part."]}, "run_times": ["melt and quench on a learned NEP in LAMMPS, and an anneal on PET-MAD-S 1.6, 6 runs (97 to 103 atoms): 1,093 to 1,288 s each on 4 vCPUs (AMD EPYC).", "r²SCAN+rVV10 relaxation in our DFT code, 6 runs (97 to 103 atoms): 90 to 214 s each on 8 vCPUs (AMD EPYC).", "r²SCAN optical spectrum and HSE06 levels in our DFT code, 6 runs (97 to 103 atoms): 124 to 198 s each on 16 vCPUs (AMD EPYC, Intel Xeon)."]}